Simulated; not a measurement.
{"formula": "NaTlF4", "space_group": "P3_121", "property": "phonon spectrum", "method": {"name": "harmonic phonons by finite displacements in r²SCAN", "program": "The DFT code for the forces and phonopy 4.13 for the interpolation, with our own scripts for the force constants and sums", "known_error": "In our tests of r²SCAN on insulators without moments, the highest optical frequency at Γ, without any longitudinal shift, was typically 1.3% from the measured one (91 crystals) and the entropy at 298 K 1.2% (62), with nine in ten within about 6 and 4%, but one soft polar mode was 30% too low."}, "notes": ["The force constants are from frozen waves at 4 distinct wavevectors, on a superlattice that is at least 15 Å across.", "The LO–TO splitting is from Born charges and ε∞ found by perturbation theory with r²SCAN.", "The optical frequencies at Γ are without the shift of the longitudinal modes.", "The sums over the modes are given whether or not the crystal survives to each temperature, and leave out anharmonicity and thermal expansion.", "An instability between the calculated wavevectors could be missed, as could a weak one to a uniform strain.", "The Debye temperature is that of a Debye spectrum with the same mean frequency, and can lie far from the usual one, which rests on the sound waves.", "The dispersion's lines are in the reciprocal axes of the conventional cell, and run from Γ up to the wave that doubles the primitive cell. A point with * is interpolated, which is least sure for the lowest branches, and can make a real mode imaginary. At ζ = 0 the longitudinal modes have their shift for that direction. Only the lowest and the highest modes are listed, and … stands for the rest.", "The vibrations are calculated without spin–orbit coupling, which can shift them with such heavy atoms.", "The remaining notes are on the crystal's structure and ground state.", "The gap of a halide in r²SCAN is typically 25 to 35% too narrow, by our tests."], "values": {"has_imaginary_modes": false, "highest_frequency_cm-1": 467, "optical_frequencies_at_gamma_cm-1": [57, 60, 60, 64, 66, 66, 68, 77, 77, 84, 84, 85, 93, 99, 99, 112, 113, 113, 117, 121, 121, 125, 127, 127, 132, 136, 143, 143, 153, 159, 159, 160, 164, 164, 169, 169, 175, 176, 176, 176, 182, 185, 185, 190, 190, 193, 197, 197, 198, 199, 199, 205, 205, 205, 216, 222, 227, 227, 230, 230, 245, 246, 255, 256, 256, 258, 258, 274, 274, 280, 280, 280, 282, 300, 300, 305, 307, 312, 312, 320, 320, 321, 325, 325, 340, 340, 340, 356, 365, 365, 369, 369, 378, 387, 387, 399, 413, 432, 436, 436, 441, 441, 451, 451, 455], "highest_longitudinal_frequency_at_gamma_cm-1": 467, "frequencies_at_zone_boundary_cm-1": {"A": [40, 40, 40, 41, 58, 58, 63, 70, 70, 75, 75, 75, 79, 91, 91, 99, 106, 106, 108, 113, 113, 121, 121, 121, 123, 123, 128, 128, 135, 142, 146, 146, 153, 153, 154, 165, 165, 173, 173, 175, 178, 179, 179, 179, 184, 184, 185, 188, 188, 190, 199, 199, 199, 202, 206, 206, 210, 216, 226, 226, 240, 240, 244, 251, 251, 254, 262, 262, 269, 270, 271, 271, 281, 281, 281, 300, 300, 300, 305, 306, 306, 314, 323, 323, 323, 332, 332, 336, 341, 341, 360, 362, 362, 375, 383, 383, 387, 396, 396, 426, 426, 431, 443, 443, 447, 447, 455, 455], "M": [43, 45, 50, 55, 61, 62, 63, 68, 71, 73, 78, 79, 81, 90, 93, 99, 101, 102, 110, 113, 116, 119, 124, 125, 127, 134, 134, 139, 141, 145, 148, 151, 154, 154, 162, 166, 167, 168, 171, 173, 173, 174, 174, 174, 176, 179, 182, 185, 188, 189, 192, 194, 196, 200, 203, 208, 210, 216, 221, 224, 225, 227, 235, 245, 245, 246, 256, 256, 260, 271, 274, 276, 280, 282, 286, 294, 297, 299, 306, 309, 312, 320, 320, 326, 328, 336, 337, 342, 346, 351, 352, 357, 357, 375, 380, 381, 388, 392, 394, 426, 431, 440, 442, 447, 449, 451, 457, 460], "L": [45, 46, 48, 52, 55, 58, 65, 68, 68, 76, 80, 86, 86, 87, 91, 97, 99, 104, 104, 108, 111, 116, 118, 124, 127, 134, 139, 142, 145, 148, 149, 151, 155, 161, 164, 165, 167, 168, 171, 172, 173, 174, 175, 176, 179, 183, 185, 186, 187, 190, 192, 194, 197, 197, 202, 205, 208, 210, 218, 220, 225, 231, 233, 242, 246, 248, 254, 255, 266, 267, 279, 279, 280, 285, 291, 293, 294, 296, 300, 302, 313, 315, 322, 325, 334, 337, 338, 339, 341, 347, 352, 356, 360, 368, 384, 385, 391, 391, 402, 428, 434, 436, 440, 445, 450, 451, 456, 459]}, "dispersion_cm-1": {"(ζ, 0, 0)": {"ζ = 0": [0, 0, 0, 57, 60, 60, 64, 66, 67, 68, 77, 77, 84, 84, 85, 93, 99, 100, 112, "…", 441, 447, 451, 455, 467], "ζ = 1/4*": [25, 28, 48, 57, 59, 60, 64, 67, 71, 76, 77, 80, 81, 84, 91, "…", 444, 447, 453, 454, 464], "ζ = 1/2": [43, 45, 50, 55, 61, 62, 63, 68, 71, 73, 78, 79, 81, 90, 93, "…", 447, 449, 451, 457, 460]}, "(ζ, ζ, 0)": {"ζ = 0": [0, 0, 0, 57, 60, 60, 64, 66, 67, 68, 77, 77, 84, 84, 85, 93, 99, 100, 112, "…", 441, 447, 451, 455, 467], "ζ = 1/3*": [40, 49, 49, 50, 58, 58, 66, 68, 68, 75, 80, 80, 85, 91, 91, 98, 100, 100, 105, 106, 106, 123, "…", 433, 438, 438, 449, 449, 449, 459, 459], "ζ = 1/2": [43, 45, 50, 55, 61, 62, 63, 68, 71, 73, 78, 79, 81, 90, 93, "…", 447, 449, 451, 457, 460]}, "(0, 0, ζ)": {"ζ = 0": [0, 0, 0, 58, 60, 60, 64, 66, 66, 68, 77, 77, 84, 84, 85, 94, 99, 99, 113, 113, 115, 117, 121, 121, "…", 436, 436, 441, 441, 444, 451, 451, 455], "ζ = 1/4*": [21, 21, 31, 55, 56, 63, 66, 68, 69, 70, 73, 79, 81, 85, 90, "…", 443, 444, 449, 453, 455], "ζ = 1/2": [40, 40, 40, 41, 58, 58, 63, 70, 70, 75, 75, 75, 79, 91, 91, 99, 106, 106, 108, 113, 113, 121, 121, "…", 431, 443, 443, 447, 447, 455, 455]}}, "density_of_states": {"bin_width_cm-1": 25, "percent_of_modes": [0, 2, 7, 6, 6, 7, 9, 11, 6, 5, 5, 6, 6, 5, 4, 5, 1, 5, 3]}, "mean_frequency_cm-1": 226, "mean_frequency_by_element_cm-1": {"Na": 173, "Tl": 116, "F": 266}, "debye_temperature_of_the_mean_frequency_K": 433, "widest_gap_cm-1": 0, "zero_point_energy_meV_per_atom": 42.0, "vibrational_free_energy_meV_per_atom": {"50 K": 42, "100 K": 39, "200 K": 24, "298 K": -1, "600 K": -117, "1000 K": -330}, "vibrational_entropy_J_per_K_mol_atoms": {"50 K": 2.7, "100 K": 8.6, "200 K": 19.8, "298 K": 28.2, "600 K": 44.6, "1000 K": 57.1}, "isochoric_heat_capacity_J_per_K_mol_atoms": {"50 K": 5.2, "100 K": 12.3, "200 K": 19.6, "298 K": 22.2, "600 K": 24.2, "1000 K": 24.7}, "isochoric_specific_heat_at_298_K_J_per_g_K": 0.439, "mean_on_site_force_constant_N_per_m": {"Na": 43, "Tl": 255, "F": 93}, "rms_displacement_along_one_axis_at_298_K_Å": {"Na": 0.123, "Tl": 0.087, "F": 0.123}, "rms_displacement_along_one_axis_at_0_K_Å": {"Na": 0.068, "Tl": 0.032, "F": 0.066}, "rms_displacement_by_axis_at_298_K_Å": {"Na": {"c": 0.12, "perpendicular to c": 0.125}, "Tl": {"c": 0.091, "perpendicular to c": 0.085}, "F": {"c": 0.122, "perpendicular to c": 0.123}}}, "structure": {"cell": {"a": 7.622, "c": 9.476}, "sites": [["Na", "6c", 0.1703, 0.5023, 0.3227], ["Tl", "3a", 0.1733, 0, "1/3"], ["Tl", "3a", 0.66, 0, "1/3"], ["F", "6c", 0.0051, 0.155, 0.4148], ["F", "6c", 0.0208, 0.6902, 0.4207], ["F", "6c", 0.1466, 0.4822, 0.5732], ["F", "6c", 0.1845, 0.4881, 0.072]], "relaxed_in": "r²SCAN", "starting_structure": "a calculated one from the Materials Cloud three-dimensional crystals database, as copied in the data set Massive Atomic Diversity"}, "ground_state": {"method": "r²SCAN", "program": "dft", "energy_above_hull_meV_per_atom": 0, "magnetic_order": "none"}, "notes_on_the_results": {"notes": ["The zone's boundary is listed only where a wave doubles the cell. The softest mode there has 73% of its kinetic energy on Tl and 21% on F, and moves the atoms mostly perpendicular to c. Tl moves furthest.", "The spectrum has no gap wider than 6 cm⁻¹."]}, "run_times": {"this_property": ["r²SCAN single point (36 atoms, 48 k-points): 42 s on 4 vCPUs (AMD EPYC).", "r²SCAN single point, 167 runs: from 13 s (36 atoms, 48 k-points) to 2.7 min (72 atoms, 24 k-points) on 16 vCPUs, summing to 1.9 h.", "r²SCAN DFPT permittivity and Born charges with their ground state (36 atoms, 18 k-points, further k-points of its own for the field's response): 37 s on 16 vCPUs (AMD EPYC).", "phonopy, phonon spectrum and thermal properties from given force constants (36 atoms): 10 s on 4 vCPUs (AMD EPYC).", "phonopy, phonon density of states from given force constants (36 atoms): 5 s on 4 vCPUs (AMD EPYC).", "phonopy, phonon dispersion from given force constants (36 atoms): 2 s on 4 vCPUs (AMD EPYC).", "Together these used 31 vCPU-hours."]}}